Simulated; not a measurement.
{"formula": "Mg3Ni2Ir3B", "space_group": "P-62m", "property": "relaxed structure and formation energy", "method": {"name": "r²SCAN", "program": "dft", "known_error": "On magnetic metals in our tests, it missed measured formation enthalpies by 0.08 eV per atom and volumes by 2% on average. Its competing phases and elements may have used any of our builds. Put on one zero, their energies agreed within 0.13 meV per atom in nine of ten, but about one magnetic run in fifty ended in another state."}, "notes": ["A learned potential took the relaxation's first steps, and DFT finished it. No distortion of lower symmetry was looked for, except any that an order of spins or orbitals brings, so the crystal may be unstable against one.", "The values with spin–orbit coupling rest on a further run, with no atom moved and the spins started along c. All the others leave it out.", "The hull is built from a list of measured and predicted phases of these elements, in the same method. Most of those were relaxed by a learned potential and then loosely by DFT, which in a few left the potential's cell as it was.", "In our tests the cohesive energies of 22 transition metals missed by 0.4 eV per atom on average, and a compound carries its elements' errors in proportion.", "The states at the Fermi level are averaged over about 0.1 eV.", "Our list of phases has no other structure of this formula, so none was compared.", "r²SCAN can give a metal moments that are too large, or that the real one lacks, and can choose the wrong order."], "caution": "Some of these results are doubtful; see the notes after them.", "values": {"formation_energy_eV_per_atom": -0.302, "energy_above_hull_meV_per_atom": 110, "cohesive_energy_eV_per_atom": 4.97, "band_gap_eV": 0.0, "states_at_fermi_level_per_eV_per_atom": 0.57, "unenhanced_sommerfeld_coefficient_mJ_per_K2_per_mol_of_atoms": 1.35, "density_g_per_cm3": 11.03, "volume_Å3_per_atom": 13.01, "magnetic_order": "ferromagnetic", "kind_of_order_is_decided_in_this_method": false, "net_moment_μB_per_formula_unit": 1.4, "formation_energy_with_spin_orbit_eV_per_atom": -0.293, "band_gap_with_spin_orbit_eV": 0.0, "states_at_fermi_level_with_spin_orbit_per_eV_per_atom": 0.61, "dimensions_of_bonding": 3, "is_polar": false, "nearest_neighbours_Å": {"Ir–B": 2.22, "Mg–Ni": 2.55}, "neighbours": {"Mg": "4 Ni at 2.55 Å, 1 B at 2.65 Å, 6 Ir (4 at 2.75 and 2 at 2.86 Å) and 2 Mg at 2.96 Å", "Ni": "6 Mg at 2.55 Å, 3 Ir at 2.60 Å and 2 Ni at 2.96 Å", "Ir": "2 B at 2.22 Å (83° apart), 2 Ni at 2.60 Å, 6 Mg (4 at 2.75 and 2 at 2.86 Å) and 4 Ir (2 at 2.88 and 2 at 2.96 Å)", "B": "6 Ir at 2.22 Å and 3 Mg at 2.65 Å"}, "lowest_mixture_of_other_formulas": [{"formula": "Mg2Ir2B", "space_group": "Immm", "share_of_atoms": 0.556, "formation_energy_eV_per_atom": -0.568, "structure_is_by_analogy": true}, {"formula": "Mg2Ni3Ir", "space_group": "P6_3/mmc", "share_of_atoms": 0.167, "formation_energy_eV_per_atom": -0.262, "structure_is_by_analogy": true}, {"formula": "Mg2Ir3", "space_group": "C2/m", "share_of_atoms": 0.139, "formation_energy_eV_per_atom": -0.377, "structure_is_from": "the Materials Project"}, {"formula": "Ni", "share_of_atoms": 0.139}], "energy_above_that_mixture_meV_per_atom": 110}, "structure": {"cell": {"a": 6.761, "c": 2.958}, "sites": [["Mg", "3f", 0.3927, 0, 0], ["Ni", "2d", "1/3", "2/3", 0.5], ["Ir", "3g", 0.7543, 0, 0.5], ["B", "1a", 0, 0, 0]], "relaxed_in": "r²SCAN", "before_relaxation": {"source": "a calculated one from the Alexandria database", "space_group": "P-62m", "cell": {"a": 6.818, "c": 2.984}, "sites": [["Mg", "3f", 0.3932, 0, 0], ["Ni", "2d", "1/3", "2/3", 0.5], ["Ir", "3g", 0.7555, 0, 0.5], ["B", "1a", 0, 0, 0]]}}, "notes_on_the_results": {"notes": ["The formation energy is relative to hcp Mg, ferromagnetic fcc Ni, fcc Ir and α-rhombohedral B.", "The magnetic order is undecided, since the lowest states are too close to rank with confidence."]}, "run_times": {"relaxation_and_ground_state": ["The learned potential PET-OMat, first guess at the structure, which DFT may not use (9 atoms): 15 s on 4 vCPUs (AMD EPYC).", "r²SCAN single point, 7 runs: from 13 s (9 atoms, 324 k-points, light settings) to 74 s (9 atoms, 1,088 k-points, spin-polarised) on 4 vCPUs (Intel Xeon), summing to 4.1 min.", "r²SCAN single point, 4 runs (spin-polarised): from 23 s (18 atoms, 216 k-points, light settings) to 39 s (18 atoms, 544 k-points) on 16 vCPUs, summing to 2.0 min.", "r²SCAN relaxation, 3 runs (spin-polarised): from 11 s (9 atoms, 1,088 k-points, 4 steps) to 39 s (18 atoms, 544 k-points, 4 steps) on 16 vCPUs, summing to 67 s.", "r²SCAN single point (18 atoms, 162 k-points, spin-polarised, light settings): 1.7 min on 4 vCPUs (Intel Xeon).", "r²SCAN single point, 3 runs (spin-polarised, light settings): from 28 s (36 atoms, 81 k-points) to 55 s (18 atoms, 216 k-points) on 16 vCPUs, summing to 2.2 min.", "r²SCAN single point with band energies (9 atoms, 1,088 k-points, bands at 176 k-points, spin-polarised): 32 s on 16 vCPUs (Intel Xeon).", "r²SCAN single point with density of states (9 atoms, 250 k-points, 2,000-point k-mesh for the density of states, spin-polarised): 22 s on 16 vCPUs (Intel Xeon).", "r²SCAN+SOC single point with density of states (9 atoms, 250 k-points, 2,000-point k-mesh for the density of states): 20 s on 16 vCPUs (AMD EPYC).", "Together these used 2.2 vCPU-hours."]}}